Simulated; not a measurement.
{"formula": "U2RhIn8", "space_group": "P4/mmm", "property": "electric field gradients and quadrupole couplings", "method": {"name": "r²SCAN", "program": "dft", "known_error": "In our tests on 74 crystals, none a known magnet or with a U, 83 quadrupole couplings lay typically 10% from the measured ones, but small ones can be far off, and in four salts with nearly degenerate d orbitals Fe's Mössbauer splittings were mostly 1.6 to 3 times too large."}, "notes": ["The gradients are for atoms at rest. Vzz is the tensor's principal value of largest size. A coupling is the size of eQVzz/h, for the isotope's tabulated quadrupole moment Q (Stone, IAEA, INDC(NDS)-0833, 2021). A site's number counts its element's sites in the structure's order.", "Spin–orbit coupling is left out, which can move the gradients at and beside U and In. In our tests it moved some heavy elements' by next to nothing, and Bi's in Bi₂Se₃ by over half.", "The gradients are those of the magnetic state, whose order, uneven filling of the orbitals or slight distortion can give a site a gradient or an asymmetry that the structure's symmetry forbids. Where it makes a site's atoms differ, the largest is given. An NQR line leaves out the hyperfine field of that order, which would split it.", "The remaining notes are on the crystal's structure and ground state.", "A partly filled 5f shell has several states in r²SCAN, and a calculation can end in one that is up to 0.1 eV per atom above the lowest, with another gap and another ranking of the magnetic orders. In our tests, r²SCAN's volumes for metals with moments on uranium ran from 4% too small to 7% too large.", "DFT can miss strong correlation in the 5f bands of uranium, so the real states at the Fermi level may be quite different.", "r²SCAN can give a metal moments that are too large, or that the real one lacks, and can choose the wrong order."], "caution": "Some of these results are doubtful; see the notes after them.", "values": {"sites": {"U": {"Vzz_1e21_V_per_m2": null}, "Rh": {"Vzz_1e21_V_per_m2": -1.3, "asymmetry": 0.0}, "In1": {"Vzz_1e21_V_per_m2": 15.7, "asymmetry": 0.05, "Vzz_axis": "at right angles to c", "isotope": "115In", "quadrupole_coupling_size_MHz": 293, "highest_NQR_line_MHz": 48.8}, "In2": {"Vzz_1e21_V_per_m2": 12.3, "asymmetry": 0.0, "Vzz_axis": "along c", "isotope": "115In", "quadrupole_coupling_size_MHz": 230, "highest_NQR_line_MHz": 38.4}, "In3": {"Vzz_1e21_V_per_m2": 20.8, "asymmetry": 0.35, "Vzz_axis": "at right angles to c", "isotope": "115In", "quadrupole_coupling_size_MHz": 388, "highest_NQR_line_MHz": 64.0}}}, "structure": {"cell": {"a": 4.634, "c": 12.2}, "sites": [["U", "2g", 0, 0, 0.3083], ["Rh", "1a", 0, 0, 0], ["In", "2e", 0, 0.5, 0.5], ["In", "2h", 0.5, 0.5, 0.3068], ["In", "4i", 0, 0.5, 0.1214]], "relaxed_in": "r²SCAN", "starting_structure": "a calculated one from the Materials Project"}, "ground_state": {"method": "r²SCAN", "program": "dft", "energy_above_hull_meV_per_atom": 0, "magnetic_order": "antiferromagnetic"}, "notes_on_the_results": {"notes": ["In 10²¹ V/m², Vzz comes out as −0.25 (asymmetry 0.00) at U. That isn't given as a value, since the f shell may be partly filled, and this calculation can't be relied on for which of its orbitals are filled.", "By Löwdin's projections, In1's p orbital along the axis of Vzz holds 0.52 electrons, and the two across it 0.70 each on average; In2's p orbital along the axis of Vzz holds 0.57 electrons, and the two across it 0.69 each on average; In3's p orbital along the axis of Vzz holds 0.50 electrons, and the two across it 0.72 each on average. These counts move charge from anions to cations, so they compare only between sites with like neighbours, and to about 0.03 electron. In our tests such counts followed large changes of a gradient, but not always those of about 10%.", "At Rh, a coarser mesh of k-points may change the gradient by up to a quarter, or by 0.04 × 10²¹ V/m² where it is small.", "The remaining notes are on the crystal's structure and ground state.", "The ground state's moments on uranium are the spins alone, without the orbital moments that spin–orbit coupling brings. The real moments on uranium, and their order, may be quite different, and in many such metals they vanish."]}, "run_times": {"this_property": ["r²SCAN single point with electric field gradients, 2 runs (22 atoms, spin-polarised): 54 s (243 k-points) and 63 s (392 k-points) on 16 vCPUs (AMD EPYC).", "r²SCAN single point (22 atoms, 243 k-points, spin-polarised): 63 s on 16 vCPUs (AMD EPYC).", "Together these used 48 vCPU-minutes."]}}